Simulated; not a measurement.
{"formula": "Sr2Ni5B4", "space_group": "C2/m", "property": "electric field gradients and quadrupole couplings", "method": {"name": "r²SCAN", "program": "our DFT code", "known_error": "In our tests on 74 crystals, 83 quadrupole couplings of various elements lay typically 10% from the measured ones, and within 25% four times in five, though small ones can be far off."}, "notes": ["The gradients are for atoms at rest. Vzz is the tensor's principal value of largest size. A coupling is the size of eQVzz/h, for the isotope's tabulated quadrupole moment Q (Stone, IAEA, INDC(NDS)-0833, 2021). A site's number counts its element's sites in the structure's order."], "caution": "Some of these results are doubtful; see the notes after them.", "values": {"sites": {"Sr": {"Vzz_1e21_V_per_m2": -3.57, "asymmetry": 0.36, "isotope": "87Sr", "quadrupole_coupling_size_MHz": 26.3, "highest_NQR_line_MHz": 4.34}, "Ni1": {"Vzz_1e21_V_per_m2": -5.98, "asymmetry": 0.33, "isotope": "61Ni", "quadrupole_coupling_size_MHz": 23.4, "highest_NQR_line_MHz": 11.9}, "Ni2": {"Vzz_1e21_V_per_m2": -2.37, "asymmetry": 0.48, "isotope": "61Ni", "quadrupole_coupling_size_MHz": 9.28, "highest_NQR_line_MHz": 4.81}, "B1": {"Vzz_1e21_V_per_m2": -1.2, "asymmetry": 0.12, "Vzz_axis": "towards a neighbouring B", "isotope": "11B", "quadrupole_coupling_size_MHz": 1.18, "highest_NQR_line_MHz": 0.589}, "B2": {"Vzz_1e21_V_per_m2": -1.04, "asymmetry": 0.15, "Vzz_axis": "at 21° to its shortest bond (to B)", "isotope": "11B", "quadrupole_coupling_size_MHz": 1.02, "highest_NQR_line_MHz": 0.511}}}, "structure": {"cell": {"a": 9.792, "b": 5.078, "c": 6.858, "beta": 125.03}, "sites": [["Sr", "4i", 0.2807, 0, 0.8705], ["Ni", "2a", 0, 0, 0], ["Ni", "8j", 0.0821, 0.2453, 0.3842], ["B", "4i", 0.2199, 0, 0.333], ["B", "4i", 0.4048, 0, 0.3704]], "relaxed_in": "r²SCAN", "starting_structure": "a calculated one from the Alexandria database"}, "ground_state": {"method": "r²SCAN", "program": "our DFT code", "energy_above_hull_meV_per_atom": 84, "magnetic_order": "none"}, "notes_on_the_results": {"notes": ["By Löwdin's projections, B1's p orbital along the axis of Vzz holds 1.03 electrons, and the two across it 0.88 each on average; B2's p orbital along the axis of Vzz holds 0.95 electrons, and the two across it 0.91 each on average. These counts move charge from anions to cations, so they compare only between sites with like neighbours, and to about 0.03 electron. In our tests an imbalance of under 0.2 electron followed the gradient poorly.", "The gradient at Ni1 and Ni2 is less sure than the known error says. In our repeats of gradients over 0.3 × 10²¹ V/m² that passed our other checks, our DFT code's and VASP's sizes differed by over a quarter at 17 of 48 sites of Ni and 12 of 44 of Ir, against 4% of all others.", "At Sr, Ni1 and Ni2, a coarser mesh of k-points may change the gradient by up to a quarter, or by 0.04 × 10²¹ V/m² where it is small."]}, "run_times": {"this_property": ["Our DFT code, r²SCAN single point with electric field gradients, 2 runs (11 atoms): 12 s (600 k-points) and 28 s (1,470 k-points) on 16 vCPUs (AMD EPYC).", "Our DFT code, r²SCAN single point (11 atoms, 600 k-points): 17 s on 16 vCPUs (AMD EPYC).", "Together these used 15 vCPU-minutes."]}}